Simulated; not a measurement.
{"formula": "Ra2BiAt", "space_group": "R-3m", "property": "effective masses", "method": {"name": "r²SCAN+rVV10 without spin–orbit coupling or phonons, as the bare bands' conductivity masses, averaged over each edge's carriers at 300 K", "program": "The DFT code and BoltzTraP2 26.3.1", "known_error": "In our tests on two lead chalcogenides, of whose gaps spin–orbit coupling takes much, masses without it were about four times the measured ones or more."}, "notes": ["A carrier's mass is the harmonic mean over directions.", "The distance to the next band is the least at one k-point, among the states within 0.1 eV of the edge.", "Coordinates of k are in the reciprocal axes of the conventional cell.", "The remaining notes are on the crystal's structure and ground state.", "Nearly all the compounds of At and Ra from which the hull is built are copies of like elements' compounds, so a missing competing phase is likelier than usual.", "Spin–orbit coupling, left out unless a result names it, is strong in At. In our r²SCAN tests it raised four astatides' formation energies by 0.2 eV per At atom, lowered KAtF₄'s by as much, and narrowed the astatides' gaps by up to 0.9 eV.", "The ground state's two gaps alone don't show whether spin–orbit coupling has inverted the bands.", "Without spin–orbit coupling, the gap in r²SCAN+rVV10 of a compound of Pb, Bi or Po can be far wider than the real one, as it is in PbTe and Bi₂Te₃.", "With spin–orbit coupling a gap in r²SCAN+rVV10 is usually too narrow, unless the bands are inverted, so it needn't be nearer the real one than the gap without."], "caution": "Some of these results are doubtful; see the notes after them.", "structure": {"cell": {"a": 5.28, "c": 25.721}, "sites": [["Ra", "6c", 0, 0, 0.261], ["Bi", "3a", 0, 0, 0], ["At", "3b", 0, 0, 0.5]], "relaxed_in": "r²SCAN+rVV10", "starting_structure": "a guess, made by putting other elements into another crystal's structure, with its cell estimated from like compounds, by learned potentials and a fit to DFT's volumes"}, "values": {"electron_mass_mₑ": 0.15, "electron_masses_by_direction_mₑ": {"in the ab plane": 0.14, "along c": 0.2}, "electron_density_of_states_mass_mₑ": 0.15, "effective_density_of_conduction_states_at_300_K_per_cm3": 1.4e+18, "conduction_bottom_at": "Γ", "distance_to_the_next_conduction_band_eV": 1.5, "hole_mass_mₑ": 2.5, "hole_masses_by_direction_mₑ": {"in the ab plane": 1.9, "along c": 6.6}, "hole_density_of_states_mass_mₑ": 9.5, "effective_density_of_valence_states_at_300_K_per_cm3": 7.4e+20, "valence_top_at": "zone-boundary point k = (0, 0.5, 1)", "distance_to_the_next_valence_band_eV": 0.0}, "ground_state": {"method": "r²SCAN+rVV10", "program": "dft", "energy_above_hull_meV_per_atom": 0, "magnetic_order": "none"}, "notes_on_the_results": {"notes": ["Spin–orbit coupling, which is left out, takes much of HSE06's gap, so the real masses may be far from these, and even several times lighter.", "HSE06 puts the valence top at Γ, so the holes' masses may differ from these.", "Spin–orbit coupling may invert these bands, which would make these masses false.", "With spin–orbit coupling the valence top is at Γ, so the holes' masses may differ from these."]}, "run_times": {"this_property": ["r²SCAN+rVV10 single point with band energies, 2 runs (4 atoms, 49 k-points): 20 s (bands at 35 k-points) and 26 s (bands at 77 k-points) on 4 vCPUs (Intel Xeon).", "r²SCAN+rVV10 single point with band energies, 4 runs (4 atoms, 49 k-points): from 7 s (bands at 258 k-points) to 23 s (bands at 320 k-points) on 16 vCPUs, summing to 52 s.", "BoltzTraP2, band interpolation and Boltzmann transport (4 atoms, 3 bands, 548 irreducible k-points): 13 s on 4 vCPUs (Intel Xeon).", "Together these used 18 vCPU-minutes."]}}